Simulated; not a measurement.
{"formula": "CuAlCl4", "space_group": "P-42c", "property": "point defect", "of": {"defect": "O on Cl's site"}, "method": {"name": "HSE06 supercell at one k-point, with the atoms held where r²SCAN left them after a search in PBEsol, and corrected for its size", "program": "VASP 6.6.1, with our DFT code for the band gap and the permittivities, and pydefect 0.10.1 for the correction"}, "notes": ["Charges from +1 to −1 were calculated, in a supercell of 48 atoms whose images lie 10.9 Å apart. There, at one mean-value k-point, away from Γ, VASP relaxed eleven defect structures with PBEsol, and then, with r²SCAN, the best at each charge that the defect held. A relaxation stops, often at its first step in the second functional, once it is predicted to gain under 4 meV more in the first or 8 meV in the second, and that gain is counted. One that runs out of steps may have up to 50 meV left. The size correction (after Kumagai and Oba) uses a static permittivity of 4.1 to 5.4 by axis.", "The remaining notes are on the crystal's structure and ground state.", "r²SCAN puts Cu's and Ag's filled d levels too high, so such a compound's gap is typically 1 to 2 eV too narrow, and can close."], "caution": "Some of these results are doubtful; see the notes after them.", "values": {"stable_charges": null, "transition_levels": null}, "structure": {"cell": {"a": 5.432, "c": 10.016}, "sites": [["Cu", "2e", 0, 0, 0], ["Al", "2b", 0.5, 0, 0.25], ["Cl", "8n", 0.2329, 0.2711, 0.6278]], "relaxed_in": "r²SCAN", "starting_structure": "a calculated one from the Materials Project"}, "ground_state": {"method": "r²SCAN", "program": "our DFT code", "energy_above_hull_meV_per_atom": 0, "magnetic_order": "none"}, "notes_on_the_results": {"notes": ["VASP then ran HSE06 on three of the defect's structures and on the perfect cell, with the atoms held. Those are the states that were stable in r²SCAN or might become so, and the hybrid hasn't tested any other charge. The valence-band top is the perfect cell's highest level, moved by r²SCAN's step from its k-point to the true top, and the gap of 4.5 eV is HSE06's by our DFT code.", "Its levels in HSE06 aren't settled, since not every run finished soundly.", "Counting from the valence-band top, the study from r²SCAN's energies, in the same gap, has (+1/0) at 0.43 eV; (0/−1) at 1.82 eV.", "These further numbers aren't settled. By HSE06's own states, at 0 and −1, (0/−1) lies 1.69 eV above the valence-band top."], "on_the_method": {"known_error": "Only two deep acceptors' levels were checked, which were 0.06 and 0.13 eV deeper than measured."}}, "run_times": {"this_property": ["Our DFT code, r²SCAN single point (12 atoms, 36 k-points): 6 s on 4 vCPUs (Intel Xeon 6975P-C).", "Our DFT code, HSE06 single point with band energies (12 atoms, 18 k-points, bands at 1 k-point): 29 s on 16 vCPUs (AMD EPYC).", "Our DFT code, r²SCAN single point with band energies (12 atoms, 64 k-points, bands at 4 k-points): 13 s on 4 vCPUs (AMD EPYC).", "Our DFT code, r²SCAN DFPT Γ-point phonons, permittivity and Born charges with their ground state (12 atoms, 36 k-points, further k-points of its own for the field's response): 62 s on 4 vCPUs (Intel Xeon 6975P-C).", "pydefect, finite-size charge corrections, 10 runs: 2 to 4 s each on 4 vCPUs, summing to 24 s.", "Its runs, timed or not, include those on the perfect crystal, and the semilocal search for the defect's structures."]}}